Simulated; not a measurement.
{"formula": "NaCa2YCl8", "space_group": "P2/m", "property": "orbital make-up of the electronic states", "method": {"name": "r²SCAN+rVV10, with Löwdin's projections of the states", "program": "our DFT code", "known_error": "In our tests on 61 crystals, our DFT code and VASP agreed within 0.05 eV on a centre and 1 point on a share nine times in ten, but another choice of orbitals often changes a share by 10 to 60% of itself, and typically moves a centre by 0.1 eV, or by 0.3 for an early metal's d and 0.7 for a metal's p."}, "notes": ["Our DFT code projects the states on free atoms' orbitals, made orthogonal by Löwdin's method, and our own script averages over energy, so counts and shares are approximate.", "A shell's centre is the mean energy of the middle 80% of its filled states, over all its element's atoms, and its marks are the means around their 10% and 90% points. Its count includes its share of the bonds, so a formally empty shell has one too.", "Energies are from the valence-band top, and states are counted down to −17 eV. A shell may have gaps between its marks, so its centre is a mean and needn't be a level. Weight in a distant band can pull a mark far out, and the centre too.", "The shares of the highest filled and the lowest empty state are means over any states that are degenerate with them. Those within 0.3 eV can differ, since a flatter band nearby can outweigh that state.", "The rest of the states lies in shells that aren't named, such as most elements' outer s, or in no orbital, as between the atoms. Most metals' empty p shells aren't projected on, so their neighbours' counts and shares take in part of that weight.", "The empty d shell of Ca is projected on for the shares, and not for the counts.", "The d shells of Ca and Y are wide enough to take in part of the neighbours' states, so their weight in the filled states can be too high.", "The remaining notes are on the crystal's structure and ground state.", "The gap of a halide in r²SCAN+rVV10 is typically 25 to 35% too narrow, by our tests."], "values": {"filled_shells": {"Y 4d": {"electrons_per_atom": 1.6, "centre_eV": null, "lower_mark_eV": null, "upper_mark_eV": -1.1}, "Cl 3p": {"electrons_per_atom": 5.7, "centre_eV": -1.25, "lower_mark_eV": -2.3, "upper_mark_eV": -0.3}}, "shares_within_0.3_eV_of_the_valence_band_top_percent": {"Cl 3p": 97, "Ca 3d": 2, "the rest": 1}, "shares_within_0.3_eV_of_the_conduction_band_bottom_percent": {"Y 4d": 79, "Cl 3p": 8, "Ca 3d": 6, "the rest": 7}, "shares_of_the_highest_filled_state_percent": {"Cl 3p": 98, "Ca 3d": 1, "the rest": 1}, "shares_of_the_lowest_empty_state_percent": {"Y 4d": 73, "Ca 3d": 10, "Cl 3p": 5, "the rest": 12}}, "structure": {"cell": {"a": 6.128, "b": 8.213, "c": 6.448, "beta": 90.36}, "sites": [["Na", "1a", 0, 0, 0], ["Ca", "2l", 0.5, 0.2414, 0.5], ["Y", "1b", 0, 0.5, 0], ["Cl", "2m", 0.2631, 0, 0.3376], ["Cl", "2n", 0.2579, 0.5, 0.3367], ["Cl", "4o", 0.2366, 0.2653, 0.8406]], "relaxed_in": "r²SCAN+rVV10", "starting_structure": "a calculated one from the Alexandria database"}, "ground_state": {"method": "r²SCAN+rVV10", "program": "our DFT code", "energy_above_hull_meV_per_atom": 17, "magnetic_order": "none"}, "notes_on_the_results": {"notes": ["Part of Y 4d lies far down, among the s bands, which pull its lower mark down to −13.5 eV, and can pull its centre too, which comes out at −3.52 eV, so neither is given as a value."]}, "run_times": {"this_property": ["Our DFT code, r²SCAN+rVV10 single point with density of states, 2 runs (12 atoms, 48 k-points, 567-point k-mesh for the density of states): 32 to 36 s each on 16 vCPUs (Intel Xeon).", "Of these, the runs added for the analysis of the shells (methods run: r²SCAN+rVV10) used 9.6 vCPU-minutes.", "Of these, the runs added for the analysis of the band edges (methods run: r²SCAN+rVV10) used 8.5 vCPU-minutes.", "A calculation may also rest on runs that weren't added for it."]}}